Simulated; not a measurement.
{"formula": "Gd5O4(SeO3)2Br3", "space_group": "C2/m", "property": "effective masses", "method": {"name": "r²SCAN without spin–orbit coupling or phonons, as the bare bands' conductivity masses, averaged over each edge's carriers at 300 K", "program": "The DFT code and BoltzTraP2 26.3.1", "known_error": "We have no test on magnets or on bands as narrow as its electrons' and holes', whose masses depend strongly on the functional, and whose real carriers often hop as small polarons."}, "notes": ["A carrier's mass is the harmonic mean over directions.", "The distance to the next band is the least at one k-point, among the states within 0.1 eV of the edge.", "Spin–orbit coupling on its heavy atoms can change the masses markedly.", "The moments are held in their order, which a real crystal may have lost at 300 K. Another order, even of nearly the same energy, can halve or double a heavy mass.", "The remaining notes are on the crystal's structure and ground state.", "The gap in r²SCAN is typically 20 to 30% too narrow, by our tests.", "r²SCAN can choose the wrong magnetic order, or give one to a crystal that really has none."], "caution": "The crystal's structure or ground state is in some doubt; see the notes after the results.", "structure": {"cell": {"a": 12.444, "b": 5.506, "c": 10.126, "beta": 91.77}, "sites": [["Gd", "2a", 0, 0, 0], ["Gd", "4i", 0.2912, 0, 0.1014], ["Gd", "4i", 0.3925, 0, 0.7696], ["Se", "4i", 0.0835, 0, 0.6958], ["Br", "2d", 0, 0.5, 0.5], ["Br", "4i", 0.1796, 0, 0.3623], ["O", "4i", 0.2136, 0, 0.7403], ["O", "8j", 0.0466, 0.2363, 0.7998], ["O", "8j", 0.1463, 0.2533, 0.0579]], "relaxed_in": "r²SCAN", "starting_structure": "a calculated one from the Open Quantum Materials Database"}, "values": {"electron_mass_mₑ": 6.4, "electron_masses_by_direction_mₑ": {"along b": 2.7, "at 9° from [10−1]": 13, "at 21° from [101]": 40}, "electron_density_of_states_mass_mₑ": 4.6, "effective_density_of_conduction_states_at_300_K_per_cm3": 2.5e+20, "distance_to_the_next_conduction_band_of_its_spin_eV": 0.1, "hole_mass_mₑ": 6.8, "hole_masses_by_direction_mₑ": {"along b": 4.5, "at 16° from a": 6.7, "at 16° from the normal to the ab plane": 15}, "hole_density_of_states_mass_mₑ": 7.6, "effective_density_of_valence_states_at_300_K_per_cm3": 5.3e+20, "distance_to_the_next_valence_band_of_its_spin_eV": 0.0}, "ground_state": {"method": "r²SCAN", "program": "dft", "energy_above_hull_meV_per_atom": 0, "magnetic_order": "antiferromagnetic", "kind_of_order_is_decided_in_this_method": false}, "notes_on_the_results": {"notes": ["The magnetic cell is twice as large as the crystal's primitive cell. That folds the bands, so the next band can be the same one, brought from another wavevector.", "The remaining notes are on the crystal's structure and ground state.", "The magnetic order is undecided, since the lowest states are too close to rank with confidence."]}, "run_times": {"this_property": ["r²SCAN single point with band energies, 8 runs (40 atoms, 60 k-points, spin-polarised): from 56 s (bands at 28 k-points) to 4.3 min (bands at 94 k-points) on 16 vCPUs, summing to 24 min.", "BoltzTraP2, band interpolation and Boltzmann transport (40 atoms, 52 bands, 343 irreducible k-points): 9 s on 4 vCPUs (Intel Xeon).", "Together these used 6.5 vCPU-hours."]}}